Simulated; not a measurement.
{"material": "amorphous Al₅₆Si₄₄ oxynitride with 50% N", "nominal_atomic_percent": {"Al": 23.57, "N": 28.96, "O": 28.96, "Si": 18.52}, "how_its_cells_were_made": "The learned potential PET-MAD-S 1.6 cooled 6 melts of about 101 atoms (starting temperature 3800 to 4200 K) at 83 to 92 K/ps, with its pressure corrected to DFT's, to 45% of their starting temperature, and then to 300 K in a few ps. VASP, in r²SCAN+rVV10 without spin, then relaxed each glass's atoms and volume at 0 K. Springs kept the hot anions from pairing. So fast a quench leaves more disorder than a real glass has, and the composition may really crystallise or unmix.", "cell": "Number 6 of 6. One cell's values scatter about the glass's.", "atoms_in_the_cell": {"Al": 24, "N": 28, "O": 30, "Si": 18}, "structure": {"method": "A learned potential's quench, last relaxed in r²SCAN+rVV10 by our DFT code.", "cubic_cell_side_angstrom": 10.447, "positions_angstrom": {"Al": [[3.47, 4.36, 6.21], [1.18, 2.25, 2.2], [1.35, 3.64, 8.04], [5.02, 8.24, 2.2], [7.97, 7.67, 1.86], [0.34, 8.63, 0.81], [2.1, 6.18, 9.52], [8.13, 0.01, 0.68], [9.06, 0.73, 3.65], [2.78, 1.27, 5.45], [0.55, 1.13, 9.95], [10.24, 5.93, 2.03], [3.52, 1.56, 10.39], [5.81, 6.89, 6.81], [9.79, 9.55, 8.56], [3.71, 8.79, 10.34], [8.93, 1.83, 8.21], [5.54, 6.37, 9.87], [9.39, 7.94, 4.68], [8.93, 6.6, 7.33], [4.81, 3.17, 3.92], [6.52, 4.47, 6.7], [3.48, 7.28, 4.85], [10.02, 3.75, 10.08]], "N": [[0.95, 1.53, 5.83], [9.0, 0.35, 7.01], [5.9, 7.51, 8.49], [2.45, 5.63, 5.13], [1.65, 6.64, 7.72], [0.62, 4.19, 6.43], [4.36, 0.05, 9.49], [6.55, 7.6, 2.9], [1.55, 5.85, 2.43], [0.76, 9.54, 7.34], [2.25, 7.64, 0.33], [5.03, 1.59, 3.05], [1.17, 8.69, 2.46], [2.65, 1.44, 1.5], [5.93, 4.43, 8.73], [10.08, 6.78, 5.88], [7.65, 2.93, 7.14], [7.44, 6.83, 0.16], [5.14, 7.66, 5.37], [10.18, 9.77, 4.61], [3.14, 3.71, 7.84], [7.74, 0.72, 2.36], [7.33, 0.92, 4.94], [7.75, 8.68, 5.36], [8.76, 8.05, 8.51], [6.92, 9.63, 10.02], [2.63, 0.22, 3.93], [1.15, 3.45, 3.67]], "O": [[9.02, 9.04, 1.26], [6.46, 3.53, 4.93], [9.29, 4.88, 0.87], [2.95, 8.86, 8.4], [3.86, 5.61, 9.65], [4.91, 7.63, 0.54], [5.66, 9.71, 3.81], [3.51, 0.54, 6.83], [3.82, 4.41, 3.19], [3.57, 7.49, 3.03], [6.38, 10.24, 7.36], [2.19, 1.15, 9.15], [8.36, 3.09, 9.61], [9.22, 6.98, 3.04], [6.37, 1.67, 9.15], [0.2, 0.86, 2.79], [9.2, 5.43, 8.76], [1.13, 4.62, 9.59], [0.1, 2.47, 8.61], [9.13, 0.65, 9.64], [4.12, 9.72, 1.65], [3.7, 2.83, 5.27], [4.24, 3.08, 10.27], [0.58, 9.79, 10.0], [4.97, 5.24, 6.42], [2.38, 8.31, 5.71], [0.26, 2.46, 0.69], [9.19, 2.64, 4.76], [10.18, 6.97, 0.46], [7.4, 5.97, 6.64]], "Si": [[0.4, 3.03, 5.19], [1.87, 8.26, 7.23], [6.0, 0.09, 8.95], [2.22, 7.39, 2.05], [1.1, 10.01, 3.49], [4.23, 4.1, 9.05], [1.02, 5.88, 6.23], [2.27, 4.8, 3.56], [6.95, 3.13, 8.83], [7.26, 8.12, 9.31], [3.63, 0.61, 2.58], [6.34, 8.29, 4.43], [8.94, 6.16, 10.17], [7.67, 2.51, 5.47], [6.4, 0.66, 3.4], [0.09, 0.09, 6.16], [3.12, 0.07, 8.27], [7.57, 10.15, 6.24]]}}, "density": {"method": "The volume that VASP's r²SCAN+rVV10 gave after the learned potential's quench.", "known_error": "It was 4% from the measured density (root mean square) in 45 oxide glasses and dense films.", "g_per_cm3": 2.95}, "thermal_conductivity": {"method": "Calculated by the harmonic theory of Allen and Feldman, in r²SCAN+rVV10 without spin, by our plane-wave PAW DFT code. That relaxed the cell's atoms again at its volume, to 0.003 eV/Å, and found its force constants by perturbation theory, at 500 eV and Γ. They were interpolated to 4×4×4 wavevectors, with the long-ranged forces of the Born charges. A mode's diffusivity sums its couplings to the others by the heat flux, and we gave that sum's delta function a Gaussian's standard deviation of 1.6 meV, which is four spacings of the lower half of the modes. The modes have Bose–Einstein statistics, and the structure is frozen at every temperature. Anharmonicity, the long free paths of sound waves, any electrons' heat and a film's interfaces are left out.", "known_error": "It usually reads low, and it failed its check on films. For about 55 bulk oxide glasses at room temperature, it gave a median 0.8 of the measured value, and 0.65 to 1.1 for eight in ten. About a quarter of those were measured as diffusivities, which we multiplied by our own heat capacities. For 19 oxide and nitride films the median was 0.8 too, but that range was 0.5 to 1.6, and it predicted the changes between one laboratory's films no better than assuming none. In–Zn and In–Ga–Zn oxides read 0.45 to 0.75, and no oxide of Hf or Zr could be checked. Other temperatures are nearly unchecked, and the cold values can be much lower still, as Si₃N₄'s was at 100 K.", "cautions": ["Some of these results are doubtful; see the notes after them."], "at_300_k_w_per_m_k": 1.3, "along_x_y_and_z_at_300_k_w_per_m_k": [1.36, 1.32, 1.23], "by_temperature_w_per_m_k": {"100 K": 0.496, "150 K": 0.788, "200 K": 1.01, "250 K": 1.18, "300 K": 1.3, "400 K": 1.47, "500 K": 1.56, "600 K": 1.63}, "notes_on_the_results": {"cautions": ["In this cell, halving or doubling the Gaussian changes the value at 100 K by 11%."]}}, "dielectric_response": {"method": "Perturbation theory in r²SCAN+rVV10 by our DFT code, on a shifted 2×2×2 mesh, with the ions' part from the harmonic modes at Γ. One soft mode can dominate that part in a cell.", "known_error": "These weren't themselves checked against measurements. In 356 oxide cells both constants were a median 2% above those of a method in VASP, whose static constant erred by about 25% against measured oxides. That one was 1.6 to 1.8 times too high for five of nine films with much La or Zr, and only 0.4 to 0.6 of the four highest measured constants, those of Nb₂O₅, SrTa₂O₆, LaLuO₃ and a bismuth borate.", "electronic_dielectric_constant": 3.29, "static_dielectric_constant": 10.0, "mean_born_charges_e": {"Al": 2.78, "N": -2.28, "O": -1.95, "Si": 3.09}}, "run_times": ["r²SCAN+rVV10 relaxation, perturbation theory with a field and Allen–Feldman sums in our DFT code (100 atoms): 320 s on 16 vCPUs (AMD EPYC)."]}